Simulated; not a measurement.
{"material": "amorphous SiO₂/largely crystalline HfO₂ with an oxide layer of 75% Mg and 25% La", "family": "dipole layers between amorphous silica and largely crystalline hafnia", "design": {"dopant": "La", "codopant": "Mg", "share": 75}, "added_cations_1e14_per_cm2": {"La": 1.81, "Mg": 5.44}, "method": "Learned potentials made this structure. NEP89 quenched the two films, and PET-MAD relaxed them, and then, with every mass set to 25 u, melted the middle of the stack at 5000 K, held it at 3200 K for 4.5 ps, cooled it to 1400 K in 9 ps and then to 100 K, and relaxed it. r²SCAN at 500 eV (PAW, Γ point, dipole correction) then relaxed it for up to 12 steps, towards 0.12 eV/Å. Atoms tagged 0 stayed where the potentials put them, and those tagged 2 moved as one body. The undoped stacks' and crystalline oxides' values were calculated beforehand in the DFT code, with the same PAW files. A threshold shift is the vacuum step of a blank, which is the same stack with a layer of HfO₂, less this stack's.", "check_against_measurements": "This method missed its check: for six elements, differences between mean shifts were 0.32 V off, where 0.25 was allowed and predicting no change gives 0.44. That supports a large change's direction, and not its size. The other quantities are unchecked.", "limits": "There is no silicon channel, gate metal or fixed charge, and the layer was put at the interface by hand. The potentials have no explicit long-range electrostatics. PET-MAD's energies favour large dipoles more than r²SCAN's do, so it probably exaggerates differences between layers. The slab's free faces can set its gap. The melt's height is fixed by an assumed volume for each oxide, which the added thickness mostly repeats.", "note": "This is one small glass. Its step scatters from glass to glass by 0.6 to 1.2 V, depending on the layer, so only the mean of many is a prediction. A state's shares are as the DFT code divides it among the atoms, and another division would give other shares.", "zero_of_the_shifts": "The blank only adds HfO₂ to HfO₂, which should shift nothing, yet its vacuum step lies 0.26 ± 0.05 V from that of the stack with no layer, for an unknown cause. So the zero of these shifts is unsure by about that much, and those from the blank were mostly more negative than the measured ones.", "threshold_shift_of_all_cells_V": {"mean": -0.414, "standard_error": 0.083, "cells": 127, "mean_from_the_stack_with_no_layer": -0.152}, "r2SCAN": {"vacuum_step_hafnia_less_silica_eV": 0.849, "slab_gap_eV": 3.327, "highest_filled_state_shares": {"Si": 0.01, "O": 0.95, "Hf": 0.02, "Mg": 0.0, "La": 0.01}, "lowest_empty_state_shares": {"Si": 0.27, "O": 0.66, "Hf": 0.0, "Mg": 0.06, "La": 0.0}, "threshold_shift_V": -2.377, "largest_force_left_eV_per_angstrom": 0.117, "dopants": {"La": {"effective_coordination_number": 4.58, "oxygen_bond_angstrom": 2.381, "share_of_its_oxygens_on_Si": 0.5, "share_of_its_oxygens_on_Hf": 0.7}, "Mg": {"effective_coordination_number": 3.56, "oxygen_bond_angstrom": 1.989, "share_of_its_oxygens_on_Si": 0.65, "share_of_its_oxygens_on_Hf": 0.4}}, "Si_O_Si_bridges": 39, "oxygens_on_one_Si": 18, "O_O_bonds": 0}, "structure_from_the_learned_potentials": {"cell_angstrom": [10.5, 10.5, 28.0], "elements": "Si O O O O O O O O O Si O Si O O Si Si Si O O O O Si O O O O O Si O O Si O O O Si Si O O O O O O O O Si O Si O O Si Si Si O Si Si Si Si O O Si O O Si O O O Si O O Si O O O Hf Hf Hf O O Hf Hf O O O O Hf O O O Hf O O Hf O O O Hf O O Hf Hf Hf O Hf O O O O Hf O Hf O O O Hf Hf O O O O Hf O Hf O Hf O O O O Hf O O O O O O O Hf O O O O Hf Hf O Mg O La O O Mg Mg O O Mg La O O Mg Mg O", "tags": "10111111100010110000100100100100111111000100100010111111100011001100011121121111111122221112121212122121122122222111212221212212122211211121122211111111111111111", "positions_angstrom": [[5.989, 4.975, 11.842], [1.604, 3.578, 8.423], [9.147, 1.352, 9.642], [9.942, 3.774, 9.911], [7.602, 5.104, 11.788], [8.038, 9.578, 9.464], [5.444, 9.488, 15.848], [5.272, 6.162, 12.567], [5.332, 9.738, 10.567], [5.848, 6.997, 8.786], [1.526, 3.075, 6.89], [8.261, 9.441, 5.158], [8.74, 2.758, 10.398], [1.726, 1.472, 6.824], [8.718, 1.278, 15.728], [9.003, 8.422, 10.108], [8.939, 3.014, 5.805], [4.393, 4.19, 6.832], [9.164, 0.213, 7.282], [5.529, 4.785, 5.773], [3.742, 1.27, 10.201], [5.599, 0.946, 5.987], [9.341, 0.075, 5.664], [0.046, 9.06, 9.999], [7.541, 5.536, 7.343], [2.897, 3.779, 6.226], [3.547, 2.002, 12.721], [0.413, 10.182, 5.402], [8.28, 0.438, 8.602], [1.583, 7.311, 11.965], [4.138, 5.215, 8.065], [7.196, 8.347, 5.791], [1.726, 5.036, 10.595], [8.589, 8.369, 11.622], [8.94, 2.828, 12.088], [8.476, 8.605, 13.994], [1.427, 8.803, 9.11], [5.606, 3.4, 12.24], [1.435, 9.415, 7.642], [3.192, 10.084, 5.754], [8.231, 4.339, 5.101], [7.251, 2.997, 9.989], [5.116, 2.912, 7.528], [6.744, 0.899, 8.317], [8.588, 7.014, 9.374], [7.1, 5.345, 5.783], [7.702, 2.66, 6.828], [7.386, 6.855, 8.287], [2.733, 9.417, 9.833], [7.171, 6.848, 5.103], [1.052, 3.743, 9.942], [4.723, 5.985, 9.351], [2.636, 1.407, 11.525], [5.387, 4.815, 10.274], [4.167, 10.173, 9.612], [8.622, 4.381, 12.825], [4.006, 9.171, 16.527], [1.708, 10.411, 6.386], [7.702, 8.119, 7.32], [9.097, 1.572, 5.013], [4.792, 2.727, 13.553], [3.478, 2.13, 15.993], [4.488, 10.1, 7.983], [6.295, 1.896, 7.125], [1.469, 7.196, 9.198], [1.72, 0.23, 12.013], [5.653, 8.899, 5.808], [4.717, 10.113, 6.374], [10.487, 3.394, 6.316], [1.517, 2.604, 11.084], [2.086, 6.602, 10.609], [3.682, 6.748, 10.288], [4.708, 5.937, 22.987], [3.541, 5.887, 19.208], [2.358, 4.134, 18.879], [6.146, 9.44, 21.46], [4.846, 2.422, 17.33], [3.545, 2.372, 18.836], [0.689, 2.84, 14.877], [7.465, 0.576, 18.839], [2.37, 7.574, 18.857], [4.068, 7.797, 17.591], [1.112, 2.531, 19.406], [3.646, 4.464, 17.162], [2.266, 5.939, 22.936], [0.896, 2.439, 21.455], [9.958, 9.439, 22.987], [5.032, 0.69, 21.169], [5.953, 6.37, 16.054], [2.098, 0.797, 18.761], [6.386, 9.463, 19.382], [10.28, 7.689, 21.172], [6.907, 0.278, 15.272], [5.033, 7.688, 21.173], [3.06, 8.642, 15.333], [10.282, 4.19, 21.171], [2.399, 3.777, 15.511], [2.266, 2.44, 22.928], [8.861, 4.366, 17.088], [8.812, 4.188, 22.564], [6.149, 2.439, 21.465], [7.578, 3.911, 18.781], [9.958, 5.939, 22.986], [5.076, 5.862, 17.818], [1.402, 9.416, 19.298], [5.032, 4.188, 21.172], [2.307, 0.687, 20.973], [8.661, 6.853, 17.725], [0.897, 5.94, 21.461], [2.266, 9.443, 22.933], [3.56, 4.187, 22.561], [7.517, 2.442, 22.943], [7.56, 4.185, 20.98], [7.845, 7.112, 14.015], [10.374, 5.925, 17.388], [7.902, 5.872, 15.579], [7.559, 0.694, 20.98], [1.068, 4.119, 17.199], [7.559, 7.689, 20.979], [4.707, 9.438, 22.984], [3.56, 0.687, 22.558], [6.323, 2.424, 19.367], [6.146, 5.938, 21.462], [6.146, 4.037, 17.366], [3.561, 7.687, 22.562], [7.516, 9.442, 22.933], [1.134, 7.52, 17.304], [2.31, 4.191, 20.974], [6.355, 1.062, 17.145], [8.811, 7.688, 22.563], [9.96, 2.438, 22.984], [10.28, 0.688, 21.169], [8.83, 9.72, 18.379], [9.932, 6.264, 15.483], [4.707, 2.436, 22.987], [0.703, 1.014, 17.287], [6.475, 5.846, 19.251], [9.922, 2.48, 16.67], [7.517, 5.94, 22.935], [10.151, 4.879, 12.869], [0.997, 5.883, 19.284], [2.309, 7.689, 20.978], [0.897, 9.439, 21.459], [8.812, 0.688, 22.563], [4.18, 3.996, 14.327], [6.866, 9.359, 11.597], [8.775, 2.262, 18.468], [10.283, 9.408, 16.656], [3.433, 10.299, 17.574], [7.426, 9.785, 13.402], [0.359, 2.99, 12.97], [0.716, 9.105, 12.219], [8.274, 9.137, 15.562], [5.784, 1.69, 14.282], [0.485, 6.444, 13.806], [4.107, 6.715, 14.444], [7.941, 4.321, 14.287], [10.124, 8.602, 13.786], [5.416, 2.733, 10.266], [7.769, 8.039, 19.003], [2.111, 5.6, 14.642]]}, "structure_after_r2SCAN": {"cell_angstrom": [10.5, 10.5, 28.0], "elements": "Si O O O O O O O O O Si O Si O O Si Si Si O O O O Si O O O O O Si O O Si O O O Si Si O O O O O O O O Si O Si O O Si Si Si O Si Si Si Si O O Si O O Si O O O Si O O Si O O O Hf Hf Hf O O Hf Hf O O O O Hf O O O Hf O O Hf O O O Hf O O Hf Hf Hf O Hf O O O O Hf O Hf O O O Hf Hf O O O O Hf O Hf O Hf O O O O Hf O O O O O O O Hf O O O O Hf Hf O Mg O La O O Mg Mg O O Mg La O O Mg Mg O", "tags": "10111111100010110000100100100100111111000100100010111111100011001100011121121111111122221112121212122121122122222111212221212212122211211121122211111111111111111", "positions_angstrom": [[6.07, 4.987, 11.756], [1.604, 3.578, 8.423], [9.169, 1.353, 9.606], [9.922, 3.798, 9.827], [7.679, 5.108, 11.616], [8.052, 9.578, 9.489], [5.447, 9.406, 15.526], [5.382, 6.228, 12.409], [5.292, 9.738, 10.545], [5.848, 6.997, 8.786], [1.526, 3.075, 6.89], [8.261, 9.441, 5.158], [8.724, 2.774, 10.31], [1.726, 1.472, 6.824], [8.802, 1.208, 15.49], [9.029, 8.397, 10.109], [8.939, 3.014, 5.805], [4.393, 4.19, 6.832], [9.164, 0.213, 7.282], [5.529, 4.785, 5.773], [3.743, 1.288, 10.132], [5.599, 0.946, 5.987], [9.341, 0.075, 5.664], [0.055, 9.052, 9.996], [7.541, 5.536, 7.343], [2.897, 3.779, 6.226], [3.602, 2.157, 12.596], [0.413, 10.182, 5.402], [8.28, 0.438, 8.602], [1.611, 7.307, 11.899], [4.138, 5.215, 8.065], [7.196, 8.347, 5.791], [1.74, 5.028, 10.556], [8.562, 8.262, 11.594], [8.904, 2.795, 11.979], [8.518, 8.582, 13.742], [1.42, 8.797, 9.104], [5.734, 3.412, 12.165], [1.435, 9.415, 7.642], [3.192, 10.084, 5.754], [8.231, 4.339, 5.101], [7.257, 3.003, 9.827], [5.116, 2.912, 7.528], [6.744, 0.899, 8.317], [8.622, 7.013, 9.326], [7.1, 5.345, 5.783], [7.702, 2.66, 6.828], [7.386, 6.855, 8.287], [2.717, 9.417, 9.827], [7.171, 6.848, 5.103], [1.024, 3.755, 9.92], [4.734, 5.973, 9.344], [2.678, 1.474, 11.476], [5.399, 4.787, 10.216], [4.139, 10.188, 9.598], [8.654, 4.377, 12.695], [4.017, 9.165, 16.256], [1.708, 10.411, 6.386], [7.702, 8.119, 7.32], [9.097, 1.572, 5.013], [4.893, 2.763, 13.481], [3.59, 2.088, 15.618], [4.488, 10.1, 7.983], [6.295, 1.896, 7.125], [1.474, 7.19, 9.147], [1.814, 0.285, 12.01], [5.653, 8.899, 5.808], [4.717, 10.113, 6.374], [10.487, 3.394, 6.316], [1.49, 2.591, 11.011], [2.096, 6.587, 10.551], [3.685, 6.752, 10.247], [4.747, 5.845, 22.709], [3.59, 5.823, 18.942], [2.404, 4.054, 18.619], [6.186, 9.348, 21.182], [4.896, 2.321, 17.052], [3.578, 2.304, 18.54], [0.752, 2.788, 14.686], [7.521, 0.467, 18.591], [2.405, 7.494, 18.584], [4.06, 7.754, 17.277], [1.148, 2.452, 19.115], [3.678, 4.381, 16.915], [2.305, 5.847, 22.658], [0.935, 2.347, 21.177], [9.998, 9.346, 22.709], [5.071, 0.598, 20.891], [5.984, 6.344, 15.837], [2.15, 0.722, 18.506], [6.411, 9.366, 19.098], [10.32, 7.597, 20.894], [6.975, 0.21, 15.071], [5.072, 7.596, 20.896], [2.999, 8.697, 15.084], [10.321, 4.098, 20.893], [2.475, 3.745, 15.275], [2.305, 2.347, 22.65], [8.928, 4.283, 16.898], [8.851, 4.095, 22.286], [6.188, 2.346, 21.187], [7.605, 3.806, 18.528], [9.998, 5.846, 22.709], [5.115, 5.775, 17.568], [1.479, 9.332, 18.993], [5.071, 4.095, 20.895], [2.347, 0.594, 20.695], [8.656, 6.777, 17.371], [0.936, 5.847, 21.183], [2.305, 9.35, 22.656], [3.599, 4.094, 22.283], [7.556, 2.349, 22.665], [7.599, 4.092, 20.702], [7.917, 7.077, 13.807], [10.42, 5.824, 17.149], [7.954, 5.916, 15.419], [7.599, 0.602, 20.702], [1.126, 4.055, 16.935], [7.598, 7.596, 20.701], [4.746, 9.346, 22.706], [3.599, 0.595, 22.281], [6.352, 2.323, 19.092], [6.185, 5.845, 21.185], [6.172, 3.951, 17.11], [3.6, 7.595, 22.284], [7.556, 9.35, 22.656], [1.162, 7.427, 17.044], [2.349, 4.098, 20.696], [6.408, 0.958, 16.9], [8.85, 7.596, 22.285], [9.999, 2.345, 22.706], [10.32, 0.596, 20.891], [8.879, 9.618, 18.118], [10.022, 6.171, 15.242], [4.746, 2.344, 22.709], [0.774, 0.912, 17.016], [6.53, 5.762, 18.971], [9.986, 2.394, 16.478], [7.556, 5.848, 22.658], [10.201, 4.806, 12.672], [1.033, 5.798, 19.011], [2.348, 7.596, 20.7], [0.936, 9.347, 21.181], [8.852, 0.596, 22.285], [4.357, 4.08, 14.216], [6.855, 9.304, 11.462], [8.814, 2.156, 18.226], [10.351, 9.324, 16.37], [3.554, 10.334, 17.3], [7.484, 9.798, 13.191], [0.315, 2.881, 12.841], [0.938, 9.133, 12.276], [8.276, 9.059, 15.338], [5.873, 1.659, 14.098], [0.569, 6.332, 13.604], [4.156, 6.756, 14.286], [7.968, 4.319, 14.138], [10.172, 8.653, 13.653], [5.448, 2.721, 10.252], [7.796, 7.948, 18.715], [2.205, 5.531, 14.357]]}, "run_times": ["melt and quench of 2 cells with the learned potential PET-MAD, 64 runs (161 atoms): 1,964 to 5,217 s each on 4 vCPUs (AMD EPYC, Intel Xeon).", "r²SCAN relaxation, 127 runs (161 atoms): 102 to 968 s each on 16 vCPUs (AMD EPYC, Intel Xeon).", "HSE06 single point, 4 runs (161 atoms): 380 to 702 s each on 16 vCPUs (AMD EPYC, Intel Xeon)."]}